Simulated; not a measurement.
{"formula": "Zr2Fe3Ru", "space_group": "P6_3/mmc", "property": "electric field gradients and quadrupole couplings", "method": {"name": "r²SCAN", "program": "dft", "known_error": "In our tests on 74 crystals, none a known magnet or with a U, 83 quadrupole couplings lay typically 10% from the measured ones, but small ones can be far off, and in four salts with nearly degenerate d orbitals Fe's Mössbauer splittings were mostly 1.6 to 3 times too large."}, "notes": ["The gradients are for atoms at rest. Vzz is the tensor's principal value of largest size. A coupling is the size of eQVzz/h, for the isotope's tabulated quadrupole moment Q (Stone, IAEA, INDC(NDS)-0833, 2021).", "The gradients are those of the magnetic state, whose order, uneven filling of the orbitals or slight distortion can give a site a gradient or an asymmetry that the structure's symmetry forbids. Where it makes a site's atoms differ, the largest is given. An NQR line leaves out the hyperfine field of that order, which would split it.", "The remaining notes are on the crystal's structure and ground state.", "r²SCAN puts the magnetic metals Cr, Fe and Co too low in energy beside many of their compounds, so one that has been made can seem unstable, most of all where that element is among its competing phases.", "r²SCAN can give a metal moments that are too large, or that the real one lacks, and can choose the wrong order."], "caution": "Some of these results are doubtful; see the notes after them.", "structure": {"cell": {"a": 5.028, "c": 8.423}, "sites": [["Zr", "4f", "1/3", "2/3", 0.0617], ["Fe", "6h", 0.8302, 0.6604, 0.25], ["Ru", "2a", 0, 0, 0]], "relaxed_in": "r²SCAN", "starting_structure": "a calculated one from the Alexandria database"}, "values": {"sites": {"Zr": {"Vzz_1e21_V_per_m2": 0.21, "asymmetry": 0.0, "isotope": "91Zr", "quadrupole_coupling_size_MHz": 0.909, "highest_NQR_line_MHz": 0.273}, "Fe": {"Vzz_1e21_V_per_m2": -3.61, "asymmetry": 0.67}, "Ru": {"Vzz_1e21_V_per_m2": -5.71, "asymmetry": 0.0, "Vzz_axis": "along c", "isotope": "101Ru", "quadrupole_coupling_size_MHz": 63.5, "highest_NQR_line_MHz": 19.1}}}, "ground_state": {"method": "r²SCAN", "program": "dft", "energy_above_hull_meV_per_atom": 80, "magnetic_order": "ferrimagnetic"}, "notes_on_the_results": {"notes": ["By Löwdin's projections, Ru's d orbitals hold 7.46 electrons, and dxy + dx²−y² − (dxz + dyz)/2 − dz² is +0.03, with z along the axis of Vzz. These counts move charge from anions to cations, so they compare only between sites with like neighbours, and to about 0.03 electron. A positive imbalance makes Vzz more positive, but uneven p orbitals, which aren't counted, often outweigh it.", "At Zr and Fe, a coarser mesh of k-points may change the gradient by up to a quarter, or by 0.04 × 10²¹ V/m² where it is small."]}, "run_times": {"this_property": ["r²SCAN single point with electric field gradients, 2 runs (12 atoms, spin-polarised): 36 s (600 k-points) and 57 s (1,352 k-points) on 16 vCPUs (Intel Xeon).", "r²SCAN single point (12 atoms, 600 k-points, spin-polarised): 15 s on 16 vCPUs (AMD EPYC).", "Together these used 29 vCPU-minutes."]}}